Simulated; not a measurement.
{"formula": "Hf3GeO8", "space_group": "I-42m", "property": "barrier to an ion's migration", "of": {"ion": "Hf", "charge": 4, "mechanism": "vacancy", "path": "the easiest"}, "method": {"name": "r²SCAN in a supercell, on paths from nudged elastic bands in the learned potential PET-OMat", "program": "The DFT code, with UPET 0.3.1 and ASE 3.30 for the paths"}, "notes": ["The barrier is the least energy, above the lowest form of one isolated vacancy, at which the hops that were found join into an endless path. The energy to make the vacancy, its binding to other defects, and zero-point motion are left out.", "The potential's own figures come from structures that the learned potential PET-OMat relaxed and DFT didn't. The potential was trained on PBE, and has no notion of charge.", "Within one search, any second potential only recalculates the energies, with no atom moved, and its figures aren't given here.", "An element's sites are numbered in the order in which the structure lists them.", "The search follows a limited number of forms and hops, and can miss a lower path.", "Fixed settings of the search for hops, unless a run says otherwise: BFGS relaxes the defect's forms to 0.015 eV/Å or for 150 steps, whichever comes first. Each hop is first relaxed halfway along, in up to 5 of the roomiest ways past the atoms in between. Only hops that may bear on a barrier, and a few more, get a band, by one of those ways. Another way gets one only if its middle lies below that band's top, so a lower way can be missed. A band starts with 5 to 9 images between its ends, and has springs of 1 eV/Å² and the improved tangent. FIRE moves it to 0.3 eV/Å or for 25 steps, and then, with its top image climbing and looser limits for the others, to 0.04 eV/Å or for 80 steps. A band that passes a resting place is split there. A top image that hasn't settled is then moved on its own, by BFGS. A hop is given up if its ends relax to other places, if over 0.12 eV/Å is left on its top image, or if an atom jumps over 2.2 Å between images. In a larger cell BFGS relaxes each form and saddle to 0.01 eV/Å or for 110 steps, with a saddle kept from moving along its band. Any band still running 120 minutes into the search is stopped, and so is any relaxation at 180 minutes.", "Fixed settings of DFT's correction of a hop: it takes up to 10 quasi-Newton steps, which start from the potential's force constants and move no atom over 0.2 Å. They end once the next is predicted to change the energy by under 0.02 eV, or 0.06 after the last that is allowed, and that change is added. A saddle whose first forces reach 0.15 eV/Å (rms) is also tested by a step off it, if any step is left.", "The values leave out spin–orbit coupling.", "The remaining notes are on the crystal's structure and ground state.", "The gap in r²SCAN is typically 20 to 30% too narrow, by our tests."], "caution": "Some of these results are doubtful; see the notes after them.", "structure": {"cell": {"a": 4.984, "c": 10.442}, "sites": [["Hf", "2a", 0, 0, 0], ["Hf", "4d", 0, 0.5, 0.25], ["Ge", "2b", 0, 0, 0.5], ["O", "8i", 0.1966, 0.1966, 0.1599], ["O", "8i", 0.2148, 0.2148, 0.4113]], "relaxed_in": "r²SCAN", "starting_structure": "a calculated one from the Materials Project"}, "values": {"barrier_eV": 2.87, "path_crosses_the_crystal": "in the ab plane", "hops_calculated_in_DFT": [{"between": "Hf2 and Hf2", "length_Å": 3.52, "direction": "along ⟨110⟩", "saddle_above_the_lowest_form_eV": 2.87}], "neighbours_of_the_moving_ion": {"at_the_limiting_saddle": "4 O at 1.85 to 2.05 Å", "nearest_other_atom_there": "O at 2.20 Å", "nearest_O_there_had_they_not_moved": "1.47 to 2.39 Å", "nearest_O_when_it_is_on_its_lattice_site": "4 at 2.03 Å"}, "by_the_learned_potential_alone": {"barrier_without_size_correction_eV": 2.42, "energies_along_the_limiting_hop_without_size_correction_eV": [0.0, 0.08, 0.43, 0.61, 2.07, 2.42, 0.77, 0.1, 0.0], "limiting_hop_bows_by_Å": 0.8}}, "ground_state": {"method": "r²SCAN", "program": "dft", "energy_above_hull_meV_per_atom": 12, "magnetic_order": "none"}, "notes_on_the_results": {"notes": ["The supercell has 96 atoms and repeats every 10.0 Å, with the crystal's lattice held. The vacancy is made by removing Hf⁴⁺, against a uniform background charge, so no polaron goes with it. A real vacancy may take a lower charge than that. PET-MAD was tried first, but didn't reach the saddle of a hop that might decide the barrier.", "As the potential relaxes it in this supercell, without DFT, the vacancy is lowest at Hf2. It is 0.57 eV higher at Hf1.", "The barrier isn't corrected for the strain between the defect and its periodic copies, which is often worth 0.1 eV. The potential's correction, from a cell of 192 atoms (12.6 Å), wasn't applied, since its energies shift there against each other by up to 0.25 eV, which is more than strain would explain, so the cell's size may matter more than usual. By a sum over point charges, the charge's interaction with its copies makes the barrier too high by about 2.3 eV divided by the static permittivity, which wasn't calculated.", "On the potential's vacancy and saddle, r²SCAN found forces of 1.22 eV/Å (rms). Relaxing them in r²SCAN moved atoms by up to 0.26 Å. That took 9 steps for the vacancy and 7 steps for the saddle.", "Of 5 candidate hops, the potential has a finished band for 1. Those with no finished band include one from Hf2 to Hf1, of 3.61 Å along ⟨201⟩, whose roughly relaxed middle lies at 3.16 eV.", "No barrier is given for all three directions, since the search in the learned potential failed to reach the saddle of a hop that may decide the barrier, and a second search, in PET-OMat, gave no sound path either."]}, "run_times": {"this_property": ["The learned potential PET-MAD, relaxations and nudged elastic bands for a vacancy's hops, then single points of the smaller cell in PET-OMat (95 atoms, at least 1 path, minima and saddles relaxed again with 191 atoms): 11 min on 16 vCPUs (Intel Xeon).", "The learned potential PET-OMat, relaxations and nudged elastic bands for a vacancy's hops, then single points of the smaller cell in PET-MAD (95 atoms, at least 1 path, minima and saddles relaxed again with 191 atoms): 10 min on 16 vCPUs (AMD EPYC).", "The learned potential PET-OMat, finite-difference Hessian to precondition DFT's steps, 2 runs (95 atoms): 76 to 79 s each on 4 vCPUs (AMD EPYC).", "r²SCAN single point, 19 runs (95 atoms, 1 k-point, charged cell): 39 to 56 s each on 4 vCPUs (AMD EPYC), summing to 15 min.", "Together these used 6.9 vCPU-hours."]}}